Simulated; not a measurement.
{"material": "amorphous Ta₀.₈Sn₀.₂O₂.₄ on monolayer WSe₂", "family": "amorphous insulators on monolayer channels", "design": {"channel": "WSe2", "host": "Ta", "guest": "Sn", "share": 0.2, "nitrogen": 0}, "what": "one periodic stack of amorphous Ta₀.₈Sn₀.₂O₂.₄ and monolayer WSe₂, with two interfaces", "formula": "Sn7Ta28W12H8O88Se24", "method": "A stack is periodic, with one perfect trigonal prismatic sheet of 12 formula units between the two faces of a film of the insulator. The film was melted and quenched alone by the learned potential PET-MAD, with every mass set to 25 u, and four hydrogens on each face, which extra anions balance (two H₂O in an oxide). Restraints kept it within 21 Å, the anions apart, and each hydrogen on an anion near its face. That potential, with D3's dispersion, laid the sheet on the film and set the stack's height. Then r²SCAN+rVV10 relaxed its atoms for up to about eight steps at Γ, and r²SCAN at one other k-point lined up the sheet and the film's middle by the potentials at their atoms. The insulator's edges are medians over 6 cells of the glass alone, which PET-MAD quenched and r²SCAN relaxed. They are from PBE0 with 1/ε∞ of exact exchange, in one snapshot of PET-MAD's zero-point and 300 K vibrations. The sheet is cut from the 2H crystal, as r²SCAN+rVV10 relaxes that. Its edges are the free sheet's in HSE06, each moved as spin–orbit coupling moves r²SCAN's. The code is our DFT code, but for the crystal, the spin–orbit shifts and the glass's ε∞, which are VASP's.", "check_against_measurements": {"summary": "This method failed its check, against 20 barriers for holes by photoemission on MoS₂ and WS₂ of one or more layers. A change of insulator was 1.31 eV off (root mean square), where 0.5 was allowed and predicting no change gives 1.28. The values were 1.0 eV off, and the worst, one each of TiO₂ and ZnO, 2.5 eV. Three changes of channel on silica were 0.95 eV off, against 0.57. Six conduction edges by internal photoemission were from 0.4 eV too low to 1.4 eV too high. These figures are from before hydrogen was tethered to the anions in the melt. The channel's gap, which the barrier for electrons subtracts, is unchecked, as are the density, the permittivity and the bonds.", "properties": {}}, "caveats": ["The barriers rest on the dipoles of the film's faces, which the potential and the assumed amount of hydrogen set, and the standard errors leave that out. The potential feels no long-range field, and nothing keeps a film unpolarised. So a stack's barriers are for the film's middle, between faces whose own can differ by 2 eV. An insulator that is grown on a sheet may meet it quite differently, and its screening of the sheet's gap isn't included.", "A stack has a gap if r²SCAN gives it over 0.3 eV at its one k-point. The others are averaged in, and the mean is unsound if they are the majority.", "By our own rule, a cell is partly crystallised if its cations' strongest Bragg peak is over half a perfect crystal's. Glassy ones have 0.15 to 0.4 of it, and some lie between.", "The hybrid's gaps of these glasses can miss those of real films by about 2 eV either way. Silica's is 9.9 eV against a measured 8.9 (Afanas'ev and Stesmans, 2000).", "The quick quench leaves defects in some films, such as molecules of water, or silicon with under four anions."], "this_stack": {"electron_barrier_ev": 0.436, "hole_barrier_ev": 3.325, "r2scan_gap_at_one_k_point_ev": 1.633}, "mean_of_all_stacks": {"electron_barrier_ev": 0.454, "hole_barrier_ev": 3.307, "percent_with_a_gap": 93.75}, "partly_crystallised": false, "strongest_bragg_peak_of_the_cations": 0.298, "closest_pair_across_without_hydrogen": {"atoms": "Se–O", "angstrom": 3.02}, "hydrogens_on_no_anion": 0, "oxygens_with_two_or_more_hydrogens": 1, "quench_ps": 14.4, "structure_from_learned_potential": {"lattice_angstrom": [[11.424, 0.0, 0.0], [-5.712, 9.894, 0.0], [0.0, 0.0, 26.512]], "sites_fractional": [["W", 0.1823, 0.662, 0.0662], ["Se", 0.8496, 0.3308, 0.0023], ["Se", 0.8505, 0.33, 0.1279], ["W", 0.3511, 0.9972, 0.0651], ["Se", 0.0172, 0.6625, 0.0026], ["Se", 0.0159, 0.6636, 0.1284], ["W", 0.1848, 0.1643, 0.064], ["Se", 0.8498, 0.8301, 0.0025], ["Se", 0.8511, 0.8316, 0.1278], ["W", 0.3503, 0.4974, 0.0652], ["Se", 0.0166, 0.1637, 0.002], ["Se", 0.0193, 0.1653, 0.1261], ["W", 0.5181, 0.8303, 0.066], ["Se", 0.184, 0.4978, 0.0025], ["Se", 0.1827, 0.4956, 0.1283], ["W", 0.5175, 0.3315, 0.0646], ["Se", 0.1839, 0.9955, 0.002], ["Se", 0.1835, 0.9969, 0.1266], ["W", 0.6833, 0.6634, 0.0655], ["Se", 0.3512, 0.3318, 0.0017], ["Se", 0.3497, 0.3297, 0.1274], ["W", 0.8501, 0.9977, 0.0649], ["Se", 0.5173, 0.6641, 0.0027], ["Se", 0.517, 0.6631, 0.1285], ["W", 0.6837, 0.164, 0.0649], ["Se", 0.3501, 0.8277, 0.0041], ["Se", 0.3506, 0.8306, 0.1284], ["W", 0.8499, 0.4969, 0.0655], ["Se", 0.517, 0.1635, 0.002], ["Se", 0.5176, 0.1656, 0.127], ["W", 0.0166, 0.829, 0.0649], ["Se", 0.6843, 0.4981, 0.0023], ["Se", 0.6832, 0.497, 0.1283], ["W", 0.0171, 0.3312, 0.0646], ["Se", 0.6828, 0.9966, 0.0024], ["Se", 0.685, 0.9985, 0.1281], ["O", 0.3599, 0.5825, 0.6102], ["Ta", 0.6095, 0.9032, 0.7932], ["Ta", 0.9169, 0.8691, 0.3731], ["O", 0.7254, 0.0383, 0.7437], ["O", 0.8572, 0.7244, 0.6986], ["O", 0.6975, 0.5459, 0.5144], ["O", 0.9351, 0.4952, 0.7334], ["O", 0.3174, 0.3713, 0.4604], ["O", 0.5813, 0.0179, 0.5521], ["O", 0.6403, 0.7446, 0.6937], ["Ta", 0.1649, 0.2876, 0.5149], ["O", 0.9926, 0.0131, 0.7885], ["Ta", 0.4613, 0.9575, 0.4918], ["O", 0.0259, 0.8195, 0.241], ["O", 0.225, 0.9468, 0.31], ["Ta", 0.9123, 0.1154, 0.7428], ["Ta", 0.5256, 0.4596, 0.4818], ["O", 0.0818, 0.2562, 0.4441], ["O", 0.4749, 0.0105, 0.7883], ["Ta", 0.4081, 0.3713, 0.7407], ["Ta", 0.5618, 0.2151, 0.7852], ["Ta", 0.618, 0.7173, 0.3073], ["O", 0.4938, 0.2196, 0.3924], ["O", 0.4722, 0.5733, 0.5151], ["Ta", 0.6711, 0.2257, 0.3933], ["O", 0.1726, 0.2196, 0.8487], ["O", 0.2399, 0.0735, 0.6148], ["Ta", 0.0752, 0.732, 0.2914], ["O", 0.5955, 0.4135, 0.763], ["Ta", 0.5326, 0.3746, 0.352], ["Ta", 0.1938, 0.1036, 0.7966], ["Sn", 0.4462, 0.6612, 0.6774], ["O", 0.241, 0.746, 0.2517], ["O", 0.9967, 0.0111, 0.3272], ["O", 0.4641, 0.0399, 0.6589], ["O", 0.1846, 0.4626, 0.524], ["O", 0.9668, 0.5574, 0.2703], ["O", 0.3581, 0.8494, 0.433], ["O", 0.836, 0.8304, 0.5101], ["Ta", 0.3449, 0.1683, 0.5516], ["O", 0.8983, 0.067, 0.2242], ["O", 0.9886, 0.1484, 0.5303], ["O", 0.9294, 0.8477, 0.6048], ["Ta", 0.3486, 0.6193, 0.5445], ["O", 0.5311, 0.7913, 0.255], ["Ta", 0.6001, 0.2629, 0.6572], ["O", 0.672, 0.0155, 0.8511], ["Ta", 0.1041, 0.337, 0.8438], ["Ta", 0.2299, 0.3874, 0.3983], ["O", 0.7373, 0.1366, 0.3529], ["O", 0.4654, 0.6984, 0.3481], ["O", 0.7135, 0.4493, 0.6644], ["O", 0.4352, 0.4764, 0.6858], ["O", 0.4486, 0.768, 0.8414], ["O", 0.9475, 0.3193, 0.2699], ["O", 0.1742, 0.6959, 0.3472], ["O", 0.2248, 0.7017, 0.5622], ["Sn", 0.31, 0.8876, 0.8292], ["Sn", 0.9098, 0.1934, 0.3987], ["O", 0.3901, 0.215, 0.8006], ["O", 0.9848, 0.268, 0.6996], ["Ta", 0.6046, 0.0007, 0.6193], ["Sn", 0.9694, 0.9568, 0.2535], ["O", 0.7495, 0.9646, 0.6238], ["Ta", 0.0612, 0.4569, 0.7099], ["O", 0.182, 0.1103, 0.5041], ["O", 0.2051, 0.0026, 0.7352], ["O", 0.3711, 0.9189, 0.8996], ["O", 0.8779, 0.0139, 0.4209], ["Sn", 0.7826, 0.5369, 0.7317], ["Ta", 0.3081, 0.6088, 0.7927], ["Ta", 0.7913, 0.8319, 0.6491], ["O", 0.0691, 0.3157, 0.3556], ["O", 0.4327, 0.899, 0.3293], ["O", 0.1897, 0.9642, 0.8364], ["O", 0.7255, 0.7785, 0.3675], ["O", 0.9474, 0.2084, 0.8038], ["O", 0.7193, 0.8303, 0.7978], ["O", 0.3462, 0.3636, 0.3584], ["O", 0.1829, 0.8278, 0.653], ["O", 0.8355, 0.3065, 0.4298], ["O", 0.2943, 0.3062, 0.5639], ["O", 0.5865, 0.089, 0.4486], ["Ta", 0.3355, 0.7393, 0.378], ["O", 0.1751, 0.099, 0.2368], ["O", 0.015, 0.8932, 0.432], ["O", 0.6619, 0.2408, 0.7269], ["O", 0.2128, 0.7101, 0.7991], ["O", 0.476, 0.8291, 0.6419], ["O", 0.6802, 0.682, 0.6014], ["O", 0.5735, 0.4873, 0.4143], ["O", 0.6703, 0.254, 0.8372], ["Sn", 0.9815, 0.0032, 0.4832], ["O", 0.7762, 0.8077, 0.2682], ["O", 0.502, 0.2444, 0.5962], ["O", 0.8519, 0.6539, 0.7938], ["O", 0.7042, 0.3797, 0.3501], ["O", 0.71, 0.1932, 0.6342], ["O", 0.9594, 0.7485, 0.3409], ["Ta", 0.3143, 0.0859, 0.2671], ["O", 0.2505, 0.5124, 0.859], ["O", 0.9483, 0.6446, 0.5705], ["O", 0.3489, 0.0094, 0.5237], ["Ta", 0.2917, 0.0215, 0.672], ["O", 0.4605, 0.7606, 0.7529], ["O", 0.0622, 0.5233, 0.6431], ["O", 0.4247, 0.2204, 0.6964], ["O", 0.4397, 0.2504, 0.2947], ["Sn", 0.8743, 0.821, 0.7652], ["O", 0.903, 0.9669, 0.7041], ["O", 0.3955, 0.4994, 0.7832], ["O", 0.4738, 0.2837, 0.5008], ["O", 0.4275, 0.0272, 0.233], ["O", 0.2572, 0.5799, 0.7131], ["O", 0.4475, 0.7889, 0.5116], ["O", 0.1205, 0.4429, 0.781], ["O", 0.2158, 0.2438, 0.7456], ["O", 0.2669, 0.5638, 0.4104], ["O", 0.5816, 0.5405, 0.3071], ["Ta", 0.8137, 0.7005, 0.5562], ["Ta", 0.4199, 0.8671, 0.2619], ["Ta", 0.101, 0.6816, 0.608], ["O", 0.9914, 0.318, 0.899], ["H", 0.8577, 0.2515, 0.2811], ["H", 0.0049, 0.3276, 0.299], ["H", 0.9552, 0.1619, 0.2325], ["H", 0.954, 0.4645, 0.2693], ["H", 0.3282, 0.9631, 0.916], ["H", 0.8948, 0.2588, 0.8964], ["H", 0.4514, 0.766, 0.8777], ["H", 0.6651, 0.0977, 0.8541]]}, "structure_after_r2scan": {"lattice_angstrom": [[11.424, 0.0, 0.0], [-5.712, 9.894, 0.0], [0.0, 0.0, 26.512]], "sites_fractional": [["W", 0.2167, 0.6656, 0.0701], ["Se", 0.8833, 0.3343, 0.007], ["Se", 0.8842, 0.3329, 0.1323], ["W", 0.386, 0.0006, 0.0691], ["Se", 0.0514, 0.6664, 0.0065], ["Se", 0.0506, 0.667, 0.133], ["W", 0.2186, 0.167, 0.0683], ["Se", 0.8844, 0.8336, 0.0067], ["Se", 0.886, 0.8366, 0.1322], ["W", 0.3842, 0.5003, 0.0693], ["Se", 0.0513, 0.1676, 0.0055], ["Se", 0.0535, 0.1685, 0.131], ["W", 0.5527, 0.8331, 0.0696], ["Se", 0.2179, 0.5011, 0.0062], ["Se", 0.2171, 0.4991, 0.1327], ["W", 0.5517, 0.3344, 0.0689], ["Se", 0.2184, 0.9989, 0.0059], ["Se", 0.2195, 0.0006, 0.1312], ["W", 0.7177, 0.6668, 0.0698], ["Se", 0.3852, 0.3347, 0.0058], ["Se", 0.384, 0.3326, 0.132], ["W", 0.8847, 0.0019, 0.0689], ["Se", 0.5517, 0.6666, 0.0065], ["Se", 0.5509, 0.6659, 0.1328], ["W", 0.717, 0.1662, 0.0691], ["Se", 0.3848, 0.8313, 0.0075], ["Se", 0.386, 0.8335, 0.1326], ["W", 0.8842, 0.5011, 0.0698], ["Se", 0.5513, 0.1672, 0.0058], ["Se", 0.5521, 0.1684, 0.1318], ["W", 0.0517, 0.8331, 0.0694], ["Se", 0.7186, 0.5016, 0.0064], ["Se", 0.7173, 0.5001, 0.1329], ["W", 0.0516, 0.3342, 0.0688], ["Se", 0.7173, 0.9999, 0.0058], ["Se", 0.7178, 0.0006, 0.1322], ["O", 0.3626, 0.591, 0.6087], ["Ta", 0.5999, 0.9056, 0.7927], ["Ta", 0.906, 0.8625, 0.3714], ["O", 0.7128, 0.0405, 0.7416], ["O", 0.8563, 0.7314, 0.695], ["O", 0.6876, 0.5447, 0.5125], ["O", 0.9279, 0.503, 0.7317], ["O", 0.3042, 0.364, 0.46], ["O", 0.5674, 0.0199, 0.5533], ["O", 0.6365, 0.7454, 0.6913], ["Ta", 0.1546, 0.2878, 0.5144], ["O", 0.9846, 0.0214, 0.7858], ["Ta", 0.4519, 0.9561, 0.4911], ["O", 0.0122, 0.8071, 0.2421], ["O", 0.2119, 0.9372, 0.3095], ["Ta", 0.8999, 0.1196, 0.7415], ["Ta", 0.5143, 0.4554, 0.4802], ["O", 0.0697, 0.2509, 0.4434], ["O", 0.4645, 0.0146, 0.7876], ["Ta", 0.4024, 0.3776, 0.7395], ["Ta", 0.5541, 0.2201, 0.7839], ["Ta", 0.6058, 0.7081, 0.3061], ["O", 0.482, 0.2122, 0.3919], ["O", 0.462, 0.5715, 0.5123], ["Ta", 0.6611, 0.2236, 0.3925], ["O", 0.1619, 0.2264, 0.8466], ["O", 0.233, 0.0767, 0.6146], ["Ta", 0.0624, 0.7212, 0.2919], ["O", 0.5893, 0.4195, 0.7617], ["Ta", 0.5171, 0.3645, 0.3495], ["Ta", 0.1853, 0.1129, 0.7958], ["Sn", 0.4415, 0.6673, 0.6772], ["O", 0.2252, 0.7321, 0.2515], ["O", 0.9837, 0.0012, 0.3251], ["O", 0.458, 0.0446, 0.6595], ["O", 0.1763, 0.4623, 0.5245], ["O", 0.9531, 0.5458, 0.2724], ["O", 0.3519, 0.8455, 0.4327], ["O", 0.8302, 0.8289, 0.5068], ["Ta", 0.3331, 0.1653, 0.5502], ["O", 0.8848, 0.0606, 0.2271], ["O", 0.9779, 0.1463, 0.5294], ["O", 0.9233, 0.8535, 0.601], ["Ta", 0.3435, 0.6216, 0.5431], ["O", 0.5172, 0.7772, 0.2544], ["Ta", 0.5911, 0.2673, 0.6557], ["O", 0.6634, 0.0209, 0.8492], ["Ta", 0.0901, 0.3415, 0.8438], ["Ta", 0.2182, 0.3823, 0.3973], ["O", 0.7243, 0.1314, 0.3523], ["O", 0.4552, 0.6905, 0.3482], ["O", 0.7043, 0.4545, 0.6627], ["O", 0.4278, 0.4811, 0.6844], ["O", 0.445, 0.7656, 0.8397], ["O", 0.94, 0.3139, 0.2676], ["O", 0.1638, 0.6872, 0.3479], ["O", 0.2203, 0.7043, 0.5601], ["Sn", 0.297, 0.8948, 0.8276], ["Sn", 0.8965, 0.189, 0.3977], ["O", 0.382, 0.2199, 0.7996], ["O", 0.9734, 0.2726, 0.6984], ["Ta", 0.5978, 0.0057, 0.6197], ["Sn", 0.9559, 0.9463, 0.2508], ["O", 0.742, 0.9674, 0.6216], ["Ta", 0.0529, 0.4615, 0.709], ["O", 0.1711, 0.1075, 0.5044], ["O", 0.1957, 0.007, 0.7343], ["O", 0.3544, 0.9008, 0.8973], ["O", 0.8608, 0.0097, 0.4205], ["Sn", 0.7756, 0.5442, 0.7293], ["Ta", 0.2996, 0.6121, 0.7915], ["Ta", 0.7866, 0.8362, 0.6456], ["O", 0.056, 0.3097, 0.3552], ["O", 0.4197, 0.8882, 0.3261], ["O", 0.1769, 0.9694, 0.8348], ["O", 0.7144, 0.7734, 0.3664], ["O", 0.9361, 0.2133, 0.802], ["O", 0.7159, 0.8399, 0.7958], ["O", 0.3334, 0.3551, 0.358], ["O", 0.1789, 0.8319, 0.6513], ["O", 0.8255, 0.3039, 0.4291], ["O", 0.2868, 0.3067, 0.5623], ["O", 0.58, 0.0863, 0.4494], ["Ta", 0.3276, 0.7356, 0.3769], ["O", 0.1597, 0.0857, 0.2354], ["O", 0.012, 0.9017, 0.4296], ["O", 0.6552, 0.2469, 0.726], ["O", 0.2105, 0.7195, 0.7958], ["O", 0.4694, 0.835, 0.6434], ["O", 0.6753, 0.6839, 0.599], ["O", 0.5603, 0.4792, 0.4131], ["O", 0.6621, 0.2584, 0.8358], ["Sn", 0.9724, 0.0053, 0.4807], ["O", 0.7643, 0.7973, 0.2672], ["O", 0.4927, 0.2447, 0.5952], ["O", 0.8398, 0.6626, 0.791], ["O", 0.6918, 0.3749, 0.349], ["O", 0.7027, 0.1981, 0.6337], ["O", 0.9481, 0.7392, 0.3423], ["Ta", 0.2995, 0.0736, 0.2656], ["O", 0.2386, 0.516, 0.8571], ["O", 0.9423, 0.647, 0.5693], ["O", 0.3362, 0.0063, 0.5223], ["Ta", 0.2841, 0.0241, 0.6719], ["O", 0.4553, 0.7625, 0.7508], ["O", 0.0591, 0.5292, 0.6419], ["O", 0.4178, 0.2249, 0.6957], ["O", 0.4252, 0.239, 0.294], ["Sn", 0.8677, 0.8298, 0.7608], ["O", 0.8934, 0.9718, 0.7016], ["O", 0.3888, 0.5042, 0.7822], ["O", 0.4649, 0.2805, 0.5001], ["O", 0.4126, 0.016, 0.2319], ["O", 0.2501, 0.5823, 0.7123], ["O", 0.4482, 0.7922, 0.5117], ["O", 0.1099, 0.4481, 0.7801], ["O", 0.2106, 0.2493, 0.7435], ["O", 0.2568, 0.5583, 0.4104], ["O", 0.5679, 0.5302, 0.306], ["Ta", 0.8066, 0.6994, 0.5531], ["Ta", 0.4049, 0.8535, 0.2583], ["Ta", 0.097, 0.686, 0.6061], ["O", 0.9816, 0.3219, 0.8993], ["H", 0.8507, 0.2402, 0.2756], ["H", 0.995, 0.3192, 0.2971], ["H", 0.9526, 0.1555, 0.229], ["H", 0.9432, 0.4538, 0.2694], ["H", 0.3101, 0.9342, 0.9194], ["H", 0.8844, 0.2689, 0.9015], ["H", 0.439, 0.768, 0.876], ["H", 0.6554, 0.1017, 0.8545]]}, "definitions": "The barrier for holes is the channel's valence edge less the insulator's, and that for electrons is the insulator's conduction edge less the channel's. By our own rule, the glass's valence edge passes over one filled level for every 20 anions, which in oxides usually puts it 0.2 to 0.7 eV under the highest, and with nitrogen can put it further. Its conduction edge passes over up to as many empty levels that are spread over fewer than ten atoms.", "run_times": ["r²SCAN and HSE06 on the channel in our DFT code, 2 runs (3 to 12 atoms): 24 to 45 s each on 16 vCPUs (AMD EPYC, Intel Xeon).", "melt, quench and vibrations of the glass with PET-MAD, 6 runs (102 atoms): 1,442 to 3,278 s each on 4 vCPUs (AMD EPYC, Intel Xeon).", "r²SCAN relaxation of the glass in our DFT code, 6 runs (102 atoms): 139 to 567 s each on 16 vCPUs (AMD EPYC).", "levels of the glass in our DFT code, once with HSE06 and twice with dielectric-dependent PBE0, 6 runs (102 atoms): 255 to 603 s each on 16 vCPUs (AMD EPYC).", "melt and quench of the film with PET-MAD, 16 runs (131 atoms): 1,231 to 3,398 s each on 4 vCPUs (AMD EPYC, Intel Xeon).", "relaxation of the sheet on the film with PET-MAD and D3, 16 runs (167 atoms): 422 to 732 s each on 4 vCPUs (AMD EPYC).", "r²SCAN+rVV10 relaxation of the stack in our DFT code, 16 runs (167 atoms): 86 to 180 s each on 16 vCPUs (AMD EPYC, Intel Xeon)."]}